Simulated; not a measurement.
{"formula": "MgCrSi2O6", "space_group": "P2_1/c", "property": "relaxed structure and formation energy", "method": {"name": "r²SCAN+U (U = 1 eV on Cr)", "program": "dft", "known_error": "On oxides and halides with a U in our tests, it missed measured formation enthalpies by 0.03 eV per atom and volumes by 1% on average. Its competing phases and elements may have used any of our builds. Put on one zero, their energies agreed within 0.13 meV per atom in nine of ten, but about one magnetic run in fifty ended in another state."}, "notes": ["DFT took every step of the relaxation. No distortion of lower symmetry was looked for, except any that an order of spins or orbitals brings, so the crystal may be unstable against one.", "The hull is built from a list of measured and predicted phases of these elements, in the same method. Most of those were relaxed by a learned potential and then loosely by DFT, which in a few left the potential's cell as it was.", "The energies of the metals with a U, and of O₂, F₂ and Cl₂, each have a shift that is fitted to measured formation enthalpies.", "A label such as Si1 counts that element's sites, in the structure's order.", "The formation energy is relative to hcp Mg, Cr's fitted energy, diamond Si and O₂'s fitted energy.", "In our tests on oxides, the gap in r²SCAN with a U missed measured ones by 0.5 eV on average, and was about as often too wide as too narrow.", "r²SCAN+U can choose the wrong magnetic order, or give one to a crystal that really has none."], "caution": "Some of these results are doubtful; see the notes after them.", "values": {"formation_energy_eV_per_atom": -2.838, "energy_above_hull_meV_per_atom": 74, "band_gap_eV": 2.01, "gap_is_direct": true, "least_direct_gap_eV": 2.01, "density_g_per_cm3": 3.45, "volume_Å3_per_atom": 11.0, "magnetic_order": "antiferromagnetic", "kind_of_order_is_decided_in_this_method": true, "net_moment_μB_per_formula_unit": 0.0, "dimensions_of_bonding": 3, "is_polar": false, "nearest_neighbours_Å": {"Si–O": 1.58, "Mg–O": 1.96, "Cr–O": 2.04}, "neighbours": {"Mg": "6 O (4 at 1.96 to 2.12 and 2 at 2.45 to 2.55 Å)", "Cr": "6 O (5 at 2.04 to 2.25 and 1 at 2.53 Å) [CrO₆ octahedron, uneven bonds, angles 76 to 106°]", "Si1 and Si2": "4 O at 1.58 to 1.68 Å [SiO₄ tetrahedron, angles 103 to 116°]", "O1 and O6": "2 Si at 1.64 to 1.68 Å (133 to 135° apart) and 1 Mg at 2.45 to 2.55 Å", "O2 and O4": "1 Si at 1.58 to 1.60 Å, 1 Mg at 1.96 to 1.98 Å and 1 Cr at 2.05 to 2.25 Å", "O3": "1 Si at 1.64 Å, 2 Cr at 2.04 and 2.15 Å and 1 Mg at 2.12 Å", "O5": "1 Si at 1.62 Å, 1 Mg at 2.02 Å and 2 Cr at 2.05 and 2.53 Å"}, "shortest_distances_of_other_pairs_Å": {"Mg–Si": 2.81, "Mg–Cr": 2.95, "Si–Si": 3.04, "Cr–Cr": 3.18, "Cr–Si": 3.21}, "lowest_mixture_of_other_formulas": [{"formula": "SiO2", "space_group": "P3_221", "share_of_atoms": 0.4, "formation_energy_eV_per_atom": -3.12, "structure_is_from": "the Materials Project"}, {"formula": "MgSiO3", "space_group": "P2_1/c", "share_of_atoms": 0.333, "formation_energy_eV_per_atom": -3.158, "structure_is_from": "the Materials Project"}, {"formula": "MgCr2O4", "space_group": "Fd-3m", "share_of_atoms": 0.233, "formation_energy_eV_per_atom": -2.621, "structure_is_from": "the Materials Project"}, {"formula": "Cr", "share_of_atoms": 0.033}], "energy_above_that_mixture_meV_per_atom": 74}, "structure": {"cell": {"a": 9.381, "b": 9.25, "c": 5.179, "beta": 101.85}, "sites": [["Mg", "4e", 0.2524, -0.0102, 0.0403], ["Cr", "4e", 0.2537, 0.1499, 0.534], ["Si", "4e", 0.0367, 0.6634, 0.7305], ["Si", "4e", 0.44, 0.6605, 0.1624], ["O", "4e", 0.0985, 0.726, 0.476], ["O", "4e", 0.1095, 0.5084, 0.7734], ["O", "4e", 0.1416, 0.1672, 0.8314], ["O", "4e", 0.3478, 0.5274, 0.238], ["O", "4e", 0.3863, 0.1328, 0.266], ["O", "4e", 0.3973, 0.7002, 0.8402]], "relaxed_in": "r²SCAN+U (U = 1 eV on Cr)", "before_relaxation": {"source": "a calculated one from the Materials Project", "space_group": "P2_1/c", "cell": {"a": 9.546, "b": 9.375, "c": 5.382, "beta": 100.19}, "sites": [["Mg", "4e", 0.2475, 0.0022, 0.0116], ["Cr", "4e", 0.252, 0.1485, 0.5119], ["Si", "4e", 0.0454, 0.6617, 0.7607], ["Si", "4e", 0.4536, 0.6628, 0.2188], ["O", "4e", 0.0986, 0.7411, 0.5167], ["O", "4e", 0.1259, 0.5103, 0.7736], ["O", "4e", 0.1294, 0.1527, 0.791], ["O", "4e", 0.3682, 0.5183, 0.2534], ["O", "4e", 0.3709, 0.1504, 0.2268], ["O", "4e", 0.4073, 0.7225, 0.9249]]}}, "notes_on_the_results": {"notes": ["The crystal's relaxation moved far from the starting structure.", "Through its 6 O, Mg shares edges with 3 Cr and 1 Si, and corners with 6 Si. Through its 6 O, Cr shares edges with 3 Mg and 2 Cr, and corners with 6 Si. Through its 4 O, Si1 shares an edge with 1 Mg, and corners with 2 Mg, 3 Cr and 2 Si (Si–O–Si 135°). Through its 4 O, Si2 shares corners with 4 Mg, 3 Cr and 2 Si (Si–O–Si 133°).", "Started from a learned potential's guess instead, DFT ends with 36 of the 40 atoms over 0.15 Å from the places that are given, by up to 1.12 Å for O, in a cell that is strained by up to 6%. That is 148 meV higher for all 40 atoms together, though on another k-mesh.", "Another structure of this formula, one from the Materials Project in space group Pbca, lies 36 meV per atom below the crystal. That structure has a formation energy of −2.874 eV per atom and 10.9 Å³ per atom, and is listed with 80 atoms in its primitive cell. On its own mesh of k-points, that structure's gap is 2.3 eV in r²SCAN+U (a full calculation may find another magnetic order, and a gap that differs by about 1 eV).", "The lowest calculated mixture of competing phases rests on the fitted energy of Cr, with which that metal's compounds are usually off by 0.1 eV for each of its atoms, and seldom by over 0.3. Alloys and other metal-rich compounds of Cr are left out in r²SCAN+U, and one of them might lower the mixture.", "Occupations of the d shells' natural orbitals, out of 1 for each spin, with U = 1 eV on Cr: Cr, majority 0.99 × 3, 0.97, 0.21 and minority 0.15, 0.09, 0.05, 0.04 × 2.", "The electrons with a U may settle in several states, and this is the lowest that a search found in this cell.", "The band gap is direct, at Γ. The valence bands are as high at the zone-boundary point k = (0.5, 0, 0), to within 0.01 eV. Here k is in the reciprocal axes of the conventional cell."]}, "run_times": {"relaxation_and_ground_state": ["The learned potential PET-OMat, first guess at the structure, which DFT may not use (40 atoms): 11 s on 4 vCPUs (AMD EPYC).", "r²SCAN+U single point, 38 runs (spin-polarised): from 10 s (40 atoms, 20 k-points) to 76 s (40 atoms, 90 k-points) on 16 vCPUs (Intel Xeon), summing to 15 min.", "r²SCAN+U single point, 4 runs (40 atoms, 12 k-points, spin-polarised, light settings): 31 to 38 s each on 4 vCPUs (Intel Xeon), summing to 2.4 min.", "r²SCAN+U search for the lowest filling of the orbitals, 4 runs (40 atoms, 6 k-points, spin-polarised, light settings): 31 to 67 s each on 4 vCPUs (Intel Xeon), summing to 3.2 min.", "r²SCAN+U relaxation, 5 runs (40 atoms, spin-polarised): from 29 s (24 k-points, 8 steps) to 64 s (24 k-points, 7 steps) on 16 vCPUs (Intel Xeon), summing to 3.9 min.", "r²SCAN+U single point with band energies, 2 runs (40 atoms, 84 k-points, spin-polarised): 78 s (bands at 66 k-points) and 2.2 min (bands at 46 k-points) on 16 vCPUs (Intel Xeon).", "Together these used 6.3 vCPU-hours."]}}